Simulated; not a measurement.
{"material": "amorphous BeGeO₃ on GaN", "family": "amorphous insulators on GaN and silicon carbide", "design": {"channel": "GaN", "host": "Be", "guest": "Ge", "share": 0.5, "nitrogen": 0}, "what": "one periodic stack of amorphous BeGeO₃ and GaN(0001), with two interfaces", "formula": "Be27Ga120Ge27H18N120O90", "method": "Quenched from the melt with the learned potential PET-MAD, and partly relaxed in r²SCAN with the channel's inner planes held. The barriers use this stack's line-up, HSE06 edges for the channel, and dielectric-dependent PBE0 edges for the vibrating glass. The channel is two mirrored halves, whose backs are capped with hydrogen and face each other across a gap.", "check_against_measurements": {"summary": "Barriers for holes were compared with 18 photoemission values from three groups, mostly of simple oxides on GaN. A change of insulator within one group's values was 0.63 eV off, against 1.03 eV for predicting no change, but among the metal oxides alone it was hardly better than predicting no change. Barriers for electrons failed the same check (1.6 eV off, no better than no change), and oxynitrides, the interface's own dipole and the other properties are unchecked.", "properties": {"barrier for holes": {"bar": "missed, with an error in a change of 0.63 eV, where 0.5 was allowed and predicting no change gives 1.03", "least_change_taken_as_resolved": "0.65 eV"}}, "failed": {"barrier for electrons": "an error in a change of 1.63 eV, against a bar of 0.50 and 1.60 for predicting no change"}}, "known_limit": "Against 12 measured cases on GaN and SiC, ten of this method's conduction edges were within about 0.8 eV, as often high as low. MgO's was about 3 eV too low, and that of an oxide of Al and Ti 1.5 eV too high. So a change in the barrier for electrons between insulators was no better than predicting none.", "caveats": ["By our own rule, a cell is partly crystallised if its cations' strongest Bragg peak is over half a perfect crystal's. Glassy ones have 0.15 to 0.4 of it, and some lie between.", "The hybrid's gaps of these glasses can miss those of real films by about 2 eV either way. Silica's is 9.9 eV against a measured 8.9 (Afanas'ev and Stesmans, 2000), and MgO's barriers on GaN are 2.3 eV for holes and 0.1 for electrons, against a measured 1.2 and 2.8 (Supardan and colleagues, 2019)."], "quench_ps": 14.4, "partly_crystallised": false, "strongest_bragg_peak_of_the_cations": 0.173, "barriers_ev": {"electrons": 2.074, "holes": 1.609}, "r2scan_gap_at_one_k_point_ev": 1.888, "largest_force_left_ev_angstrom": 0.06, "structure_from_learned_potential": {"lattice_angstrom": [[9.567, 5.524, 0.0], [-9.567, 5.524, 0.0], [0.0, 0.0, 46.152]], "sites_fractional": [["Ga", 0.004, 0.5051, 0.6092], ["Ga", 0.1601, 0.8355, 0.6079], ["Ga", 0.0007, 0.0033, 0.6071], ["Ga", 0.1676, 0.3321, 0.6128], ["Ga", 0.3315, 0.6767, 0.6075], ["Ga", 0.3326, 0.1696, 0.6049], ["Ga", 0.5019, 0.5017, 0.6046], ["Ga", 0.6607, 0.8342, 0.6068], ["Ga", 0.4996, 0.0052, 0.6074], ["Ga", 0.6675, 0.3366, 0.6041], ["Ga", 0.833, 0.675, 0.6076], ["Ga", 0.8291, 0.1701, 0.6096], ["N", 0.1642, 0.6709, 0.5931], ["N", 0.3303, 0.9992, 0.5943], ["N", 0.1653, 0.1721, 0.5937], ["N", 0.3304, 0.5031, 0.5972], ["N", 0.4987, 0.8388, 0.593], ["N", 0.5007, 0.3364, 0.5914], ["N", 0.6659, 0.6708, 0.5927], ["N", 0.8302, 0.0029, 0.5955], ["N", 0.6666, 0.1687, 0.5928], ["N", 0.8367, 0.5074, 0.5952], ["N", 0.9976, 0.8371, 0.5929], ["N", 0.0017, 0.3342, 0.5967], ["Ga", 0.166, 0.6673, 0.5515], ["Ga", 0.3328, 0.999, 0.5516], ["Ga", 0.166, 0.168, 0.5517], ["Ga", 0.3313, 0.4996, 0.5525], ["Ga", 0.4998, 0.834, 0.5512], ["Ga", 0.5, 0.3334, 0.5501], ["Ga", 0.6673, 0.6677, 0.5509], ["Ga", 0.8329, 0.0007, 0.5523], ["Ga", 0.6669, 0.1661, 0.5511], ["Ga", 0.8351, 0.502, 0.5519], ["Ga", 0.0001, 0.8338, 0.5512], ["Ga", 0.0007, 0.3333, 0.5531], ["N", 0.0, 0.5, 0.5378], ["N", 0.1667, 0.8333, 0.5378], ["N", 0.0, 0.0, 0.5378], ["N", 0.1667, 0.3333, 0.5378], ["N", 0.3333, 0.6667, 0.5378], ["N", 0.3333, 0.1667, 0.5378], ["N", 0.5, 0.5, 0.5378], ["N", 0.6667, 0.8333, 0.5378], ["N", 0.5, 0.0, 0.5378], ["N", 0.6667, 0.3333, 0.5378], ["N", 0.8333, 0.6667, 0.5378], ["N", 0.8333, 0.1667, 0.5378], ["Ga", 0.0, 0.5, 0.4954], ["Ga", 0.1667, 0.8333, 0.4954], ["Ga", 0.0, 0.0, 0.4954], ["Ga", 0.1667, 0.3333, 0.4954], ["Ga", 0.3333, 0.6667, 0.4954], ["Ga", 0.3333, 0.1667, 0.4954], ["Ga", 0.5, 0.5, 0.4954], ["Ga", 0.6667, 0.8333, 0.4954], ["Ga", 0.5, 0.0, 0.4954], ["Ga", 0.6667, 0.3333, 0.4954], ["Ga", 0.8333, 0.6667, 0.4954], ["Ga", 0.8333, 0.1667, 0.4954], ["N", 0.1667, 0.6667, 0.4815], ["N", 0.3333, 1.0, 0.4815], ["N", 0.1667, 0.1667, 0.4815], ["N", 0.3333, 0.5, 0.4815], ["N", 0.5, 0.8333, 0.4815], ["N", 0.5, 0.3333, 0.4815], ["N", 0.6667, 0.6667, 0.4815], ["N", 0.8333, 1.0, 0.4815], ["N", 0.6667, 0.1667, 0.4815], ["N", 0.8333, 0.5, 0.4815], ["N", 0.0, 0.8333, 0.4815], ["N", 1.0, 0.3333, 0.4815], ["Ga", 0.1667, 0.6667, 0.4391], ["Ga", 0.3333, 1.0, 0.4391], ["Ga", 0.1667, 0.1667, 0.4391], ["Ga", 0.3333, 0.5, 0.4391], ["Ga", 0.5, 0.8333, 0.4391], ["Ga", 0.5, 0.3333, 0.4391], ["Ga", 0.6667, 0.6667, 0.4391], ["Ga", 0.8333, 1.0, 0.4391], ["Ga", 0.6667, 0.1667, 0.4391], ["Ga", 0.8333, 0.5, 0.4391], ["Ga", 0.0, 0.8333, 0.4391], ["Ga", 1.0, 0.3333, 0.4391], ["N", 0.0, 0.5, 0.4252], ["N", 0.1667, 0.8333, 0.4252], ["N", 0.0, 0.0, 0.4252], ["N", 0.1667, 0.3333, 0.4252], ["N", 0.3333, 0.6667, 0.4252], ["N", 0.3333, 0.1667, 0.4252], ["N", 0.5, 0.5, 0.4252], ["N", 0.6667, 0.8333, 0.4252], ["N", 0.5, 0.0, 0.4252], ["N", 0.6667, 0.3333, 0.4252], ["N", 0.8333, 0.6667, 0.4252], ["N", 0.8333, 0.1667, 0.4252], ["Ga", 0.0, 0.5, 0.3828], ["Ga", 0.1667, 0.8333, 0.3828], ["Ga", 0.0, 0.0, 0.3828], ["Ga", 0.1667, 0.3333, 0.3828], ["Ga", 0.3333, 0.6667, 0.3828], ["Ga", 0.3333, 0.1667, 0.3828], ["Ga", 0.5, 0.5, 0.3828], ["Ga", 0.6667, 0.8333, 0.3828], ["Ga", 0.5, 0.0, 0.3828], ["Ga", 0.6667, 0.3333, 0.3828], ["Ga", 0.8333, 0.6667, 0.3828], ["Ga", 0.8333, 0.1667, 0.3828], ["N", 0.1667, 0.6667, 0.369], ["N", 0.3333, 1.0, 0.369], ["N", 0.1667, 0.1667, 0.369], ["N", 0.3333, 0.5, 0.369], ["N", 0.5, 0.8333, 0.369], ["N", 0.5, 0.3333, 0.369], ["N", 0.6667, 0.6667, 0.369], ["N", 0.8333, 1.0, 0.369], ["N", 0.6667, 0.1667, 0.369], ["N", 0.8333, 0.5, 0.369], ["N", 0.0, 0.8333, 0.369], ["N", 1.0, 0.3333, 0.369], ["H", 0.3333, 1.0, 0.3469], ["H", 0.1667, 0.1667, 0.3469], ["H", 0.3333, 0.5, 0.3469], ["H", 0.5, 0.8333, 0.3469], ["H", 0.6667, 0.6667, 0.3469], ["H", 0.6667, 0.1667, 0.3469], ["H", 0.8333, 0.5, 0.3469], ["H", 0.0, 0.8333, 0.3469], ["H", 1.0, 0.3333, 0.3469], ["Ga", 0.0105, 0.5002, 0.0011], ["Ga", 0.1714, 0.835, 0.0027], ["Ga", 0.0033, 0.9973, 0.9999], ["Ga", 0.167, 0.3232, 0.0001], ["Ga", 0.3378, 0.6703, 0.9979], ["Ga", 0.3412, 0.1649, 0.9984], ["Ga", 0.4975, 0.4972, 0.998], ["Ga", 0.6754, 0.8382, 0.002], ["Ga", 0.5045, 0.9984, 0.003], ["Ga", 0.6652, 0.3282, 0.0011], ["Ga", 0.8374, 0.6673, 0.9971], ["Ga", 0.839, 0.1724, 0.9976], ["N", 0.1731, 0.6681, 0.0146], ["N", 0.3395, 0.0013, 0.0149], ["N", 0.1743, 0.161, 0.0136], ["N", 0.3317, 0.4986, 0.012], ["N", 0.5039, 0.8318, 0.0149], ["N", 0.5019, 0.3345, 0.0136], ["N", 0.6683, 0.6637, 0.0121], ["N", 0.8422, 0.008, 0.0139], ["N", 0.672, 0.1655, 0.0144], ["N", 0.8374, 0.4992, 0.0114], ["N", 0.9993, 0.8292, 0.014], ["N", 0.0041, 0.3315, 0.0147], ["Ga", 0.1683, 0.6667, 0.0565], ["Ga", 0.3342, 0.001, 0.0568], ["Ga", 0.1679, 0.1657, 0.0559], ["Ga", 0.3329, 0.5001, 0.0552], ["Ga", 0.4998, 0.8324, 0.0567], ["Ga", 0.4994, 0.3333, 0.0559], ["Ga", 0.6667, 0.6654, 0.0554], ["Ga", 0.8353, 0.0025, 0.056], ["Ga", 0.6685, 0.1666, 0.0565], ["Ga", 0.8343, 0.5007, 0.0553], ["Ga", 0.9992, 0.8326, 0.0561], ["Ga", 0.0002, 0.3323, 0.0563], ["N", 0.0, 0.5, 0.0701], ["N", 0.1667, 0.8333, 0.0701], ["N", 0.0, 0.0, 0.0701], ["N", 0.1667, 0.3333, 0.0701], ["N", 0.3333, 0.6667, 0.0701], ["N", 0.3333, 0.1667, 0.0701], ["N", 0.5, 0.5, 0.0701], ["N", 0.6667, 0.8333, 0.0701], ["N", 0.5, 0.0, 0.0701], ["N", 0.6667, 0.3333, 0.0701], ["N", 0.8333, 0.6667, 0.0701], ["N", 0.8333, 0.1667, 0.0701], ["Ga", 0.0, 0.5, 0.1125], ["Ga", 0.1667, 0.8333, 0.1125], ["Ga", 0.0, 0.0, 0.1125], ["Ga", 0.1667, 0.3333, 0.1125], ["Ga", 0.3333, 0.6667, 0.1125], ["Ga", 0.3333, 0.1667, 0.1125], ["Ga", 0.5, 0.5, 0.1125], ["Ga", 0.6667, 0.8333, 0.1125], ["Ga", 0.5, 0.0, 0.1125], ["Ga", 0.6667, 0.3333, 0.1125], ["Ga", 0.8333, 0.6667, 0.1125], ["Ga", 0.8333, 0.1667, 0.1125], ["N", 0.1667, 0.6667, 0.1264], ["N", 0.3333, 1.0, 0.1264], ["N", 0.1667, 0.1667, 0.1264], ["N", 0.3333, 0.5, 0.1264], ["N", 0.5, 0.8333, 0.1264], ["N", 0.5, 0.3333, 0.1264], ["N", 0.6667, 0.6667, 0.1264], ["N", 0.8333, 1.0, 0.1264], ["N", 0.6667, 0.1667, 0.1264], ["N", 0.8333, 0.5, 0.1264], ["N", 0.0, 0.8333, 0.1264], ["N", 1.0, 0.3333, 0.1264], ["Ga", 0.1667, 0.6667, 0.1688], ["Ga", 0.3333, 1.0, 0.1688], ["Ga", 0.1667, 0.1667, 0.1688], ["Ga", 0.3333, 0.5, 0.1688], ["Ga", 0.5, 0.8333, 0.1688], ["Ga", 0.5, 0.3333, 0.1688], ["Ga", 0.6667, 0.6667, 0.1688], ["Ga", 0.8333, 1.0, 0.1688], ["Ga", 0.6667, 0.1667, 0.1688], ["Ga", 0.8333, 0.5, 0.1688], ["Ga", 0.0, 0.8333, 0.1688], ["Ga", 1.0, 0.3333, 0.1688], ["N", 0.0, 0.5, 0.1827], ["N", 0.1667, 0.8333, 0.1827], ["N", 0.0, 0.0, 0.1827], ["N", 0.1667, 0.3333, 0.1827], ["N", 0.3333, 0.6667, 0.1827], ["N", 0.3333, 0.1667, 0.1827], ["N", 0.5, 0.5, 0.1827], ["N", 0.6667, 0.8333, 0.1827], ["N", 0.5, 0.0, 0.1827], ["N", 0.6667, 0.3333, 0.1827], ["N", 0.8333, 0.6667, 0.1827], ["N", 0.8333, 0.1667, 0.1827], ["Ga", 0.0, 0.5, 0.2251], ["Ga", 0.1667, 0.8333, 0.2251], ["Ga", 0.0, 0.0, 0.2251], ["Ga", 0.1667, 0.3333, 0.2251], ["Ga", 0.3333, 0.6667, 0.2251], ["Ga", 0.3333, 0.1667, 0.2251], ["Ga", 0.5, 0.5, 0.2251], ["Ga", 0.6667, 0.8333, 0.2251], ["Ga", 0.5, 0.0, 0.2251], ["Ga", 0.6667, 0.3333, 0.2251], ["Ga", 0.8333, 0.6667, 0.2251], ["Ga", 0.8333, 0.1667, 0.2251], ["N", 0.1667, 0.6667, 0.239], ["N", 0.3333, 1.0, 0.239], ["N", 0.1667, 0.1667, 0.239], ["N", 0.3333, 0.5, 0.239], ["N", 0.5, 0.8333, 0.239], ["N", 0.5, 0.3333, 0.239], ["N", 0.6667, 0.6667, 0.239], ["N", 0.8333, 1.0, 0.239], ["N", 0.6667, 0.1667, 0.239], ["N", 0.8333, 0.5, 0.239], ["N", 0.0, 0.8333, 0.239], ["N", 1.0, 0.3333, 0.239], ["H", 0.3333, 1.0, 0.2611], ["H", 0.1667, 0.1667, 0.2611], ["H", 0.3333, 0.5, 0.2611], ["H", 0.5, 0.8333, 0.2611], ["H", 0.6667, 0.6667, 0.2611], ["H", 0.6667, 0.1667, 0.2611], ["H", 0.8333, 0.5, 0.2611], ["H", 0.0, 0.8333, 0.2611], ["H", 1.0, 0.3333, 0.2611], ["O", 0.1841, 0.7042, 0.9163], ["O", 0.8618, 0.2385, 0.9581], ["Be", 0.6148, 0.3218, 0.8957], ["O", 0.5264, 0.0107, 0.6481], ["O", 0.8579, 0.5874, 0.8328], ["O", 0.3612, 0.8924, 0.7733], ["Be", 0.4918, 0.3016, 0.7161], ["O", 0.1999, 0.0269, 0.8736], ["O", 0.4359, 0.3899, 0.7819], ["Be", 0.7693, 0.2971, 0.9439], ["O", 0.6077, 0.0557, 0.8094], ["O", 0.2078, 0.6576, 0.8138], ["Ge", 0.654, 0.6735, 0.6619], ["O", 0.9804, 0.8538, 0.8552], ["O", 0.3553, 0.14, 0.9587], ["O", 0.5367, 0.2313, 0.6885], ["O", 0.3498, 0.1904, 0.6434], ["Ge", 0.571, 0.7706, 0.8357], ["O", 0.1784, 0.8224, 0.964], ["O", 0.5483, 0.4985, 0.6442], ["O", 0.4415, 0.1469, 0.795], ["Ge", 0.9143, 0.9419, 0.8315], ["O", 0.4579, 0.2534, 0.8878], ["O", 0.0196, 0.1043, 0.8133], ["Ge", 0.7344, 0.4226, 0.7523], ["Be", 0.0576, 0.118, 0.9444], ["O", 0.886, 0.8278, 0.8007], ["Be", 0.5192, 0.0034, 0.8454], ["O", 0.1741, 0.5282, 0.7408], ["Ge", 0.1611, 0.6913, 0.6624], ["O", 0.1119, 0.2916, 0.8661], ["O", 0.0018, 0.5307, 0.888], ["O", 0.4394, 0.7094, 0.7395], ["Ge", 0.8841, 0.3723, 0.8711], ["O", 0.0776, 0.4922, 0.964], ["Be", 0.4786, 0.8507, 0.6609], ["Ge", 0.2099, 0.8708, 0.929], ["O", 0.1096, 0.8087, 0.6476], ["Be", 0.0062, 0.1726, 0.724], ["Ge", 0.4948, 0.1331, 0.942], ["O", 0.9153, 0.027, 0.867], ["O", 0.7458, 0.5217, 0.782], ["Ge", 0.3556, 0.2127, 0.7707], ["O", 0.0142, 0.0021, 0.6464], ["O", 0.4512, 0.8288, 0.8413], ["O", 0.9624, 0.8691, 0.696], ["O", 0.1863, 0.1013, 0.7763], ["O", 0.7325, 0.9182, 0.8232], ["Be", 0.1547, 0.6606, 0.882], ["Ge", 0.8718, 0.8817, 0.7253], ["Ge", 0.2953, 0.6453, 0.7151], ["Ge", 0.8852, 0.6679, 0.7995], ["O", 0.9631, 0.0351, 0.7468], ["O", 0.3689, 0.0023, 0.9137], ["O", 0.617, 0.6367, 0.6968], ["O", 0.6236, 0.9349, 0.9111], ["O", 0.0459, 0.527, 0.648], ["Be", 0.8413, 0.1511, 0.6807], ["Be", 0.3629, 0.0918, 0.8805], ["O", 0.6396, 0.2005, 0.9144], ["O", 0.973, 0.4305, 0.7832], ["O", 0.6478, 0.316, 0.644], ["Ge", 0.2211, 0.4379, 0.8872], ["O", 0.7244, 0.1574, 0.6986], ["O", 0.8853, 0.4741, 0.7313], ["Ge", 0.2082, 0.805, 0.7943], ["Be", 0.9231, 0.8351, 0.941], ["O", 0.21, 0.9286, 0.8187], ["O", 0.3295, 0.7469, 0.6446], ["O", 0.8386, 0.6791, 0.9559], ["O", 0.9587, 0.1319, 0.6897], ["Ge", 0.6833, 0.8156, 0.9003], ["O", 0.4481, 0.4517, 0.9593], ["O", 0.1642, 0.2894, 0.6543], ["O", 0.0557, 0.8633, 0.9172], ["O", 0.6139, 0.0121, 0.7474], ["O", 0.8664, 0.2272, 0.8915], ["O", 0.1893, 0.3928, 0.8115], ["Ge", 0.2525, 0.366, 0.6899], ["Ge", 0.0255, 0.9686, 0.889], ["Ge", 0.639, 0.1731, 0.6675], ["Ge", 0.4906, 0.3202, 0.6614], ["O", 0.4253, 0.0638, 0.8513], ["O", 0.4656, 0.8434, 0.6938], ["Be", 0.1552, 0.2659, 0.8324], ["O", 0.0419, 0.7161, 0.7791], ["Ge", 0.0866, 0.468, 0.8121], ["O", 0.8638, 0.464, 0.9347], ["Ge", 0.5703, 0.8656, 0.7242], ["O", 0.1082, 0.2547, 0.9626], ["O", 0.3804, 0.437, 0.8945], ["O", 0.1851, 0.7042, 0.6994], ["O", 0.6002, 0.7866, 0.6459], ["O", 0.9129, 0.2417, 0.7373], ["Be", 0.1489, 0.8868, 0.8523], ["O", 0.6468, 0.4772, 0.916], ["O", 0.9949, 0.9757, 0.9601], ["O", 0.6734, 0.2399, 0.7575], ["O", 0.0499, 0.1203, 0.9109], ["O", 0.3823, 0.7145, 0.9585], ["Be", 0.9743, 0.8595, 0.6637], ["O", 0.8456, 0.848, 0.9107], ["Be", 0.0403, 0.0684, 0.7788], ["O", 0.8019, 0.1805, 0.6492], ["O", 0.5561, 0.683, 0.9225], ["O", 0.1959, 0.7784, 0.8611], ["Be", 0.356, 0.0625, 0.8232], ["O", 0.6915, 0.8808, 0.9635], ["Ge", 0.998, 0.4211, 0.7463], ["O", 0.3186, 0.3027, 0.8392], ["Be", 0.6754, 0.6046, 0.7239], ["O", 0.1181, 0.4186, 0.9185], ["Be", 0.6966, 0.1059, 0.893], ["O", 0.1674, 0.2815, 0.7205], ["O", 0.5183, 0.0, 0.9608], ["Be", 0.74, 0.1696, 0.7348], ["O", 0.4085, 0.355, 0.6915], ["O", 0.2531, 0.5924, 0.8699], ["Be", 0.7138, 0.0495, 0.8298], ["Be", 0.0468, 0.1304, 0.6648], ["O", 0.6659, 0.0638, 0.8603], ["O", 0.6378, 0.7346, 0.8667], ["Be", 0.4307, 0.3429, 0.8661], ["O", 0.4111, 0.19, 0.738], ["Be", 0.721, 0.4822, 0.8465], ["O", 0.7338, 0.9091, 0.7113], ["Ge", 0.048, 0.5354, 0.928], ["O", 0.728, 0.3773, 0.8696], ["O", 0.5658, 0.4503, 0.8443], ["Ge", 0.5403, 0.854, 0.9472], ["Ge", 0.5294, 0.061, 0.7769], ["Be", 0.7816, 0.5461, 0.9363], ["O", 0.7856, 0.7207, 0.7423], ["Ge", 0.4448, 0.4458, 0.8174], ["Be", 0.0306, 0.3295, 0.9524], ["O", 0.9484, 0.376, 0.8369], ["O", 0.6401, 0.2867, 0.9617], ["O", 0.3046, 0.5427, 0.6861], ["O", 0.4907, 0.6231, 0.8139], ["Ge", 0.5048, 0.5038, 0.9248], ["Be", 0.2872, 0.7224, 0.846], ["O", 0.6246, 0.4448, 0.7279], ["O", 0.8225, 0.7237, 0.6469], ["Be", 0.9813, 0.1731, 0.8847]]}, "structure_after_r2scan": {"lattice_angstrom": [[9.567, 5.524, 0.0], [-9.567, 5.524, 0.0], [0.0, 0.0, 46.152]], "sites_fractional": [["Ga", 0.0027, 0.5026, 0.6095], ["Ga", 0.1591, 0.8334, 0.6083], ["Ga", 0.9994, 0.0007, 0.6074], ["Ga", 0.1659, 0.3292, 0.6129], ["Ga", 0.3301, 0.674, 0.6078], ["Ga", 0.3313, 0.1673, 0.6053], ["Ga", 0.5007, 0.4993, 0.6051], ["Ga", 0.6596, 0.8319, 0.6074], ["Ga", 0.4986, 0.0024, 0.608], ["Ga", 0.6662, 0.3344, 0.6046], ["Ga", 0.8319, 0.6726, 0.6079], ["Ga", 0.828, 0.1682, 0.61], ["N", 0.1634, 0.669, 0.5933], ["N", 0.3297, 0.9972, 0.5945], ["N", 0.1642, 0.1696, 0.5938], ["N", 0.3294, 0.5008, 0.5973], ["N", 0.4978, 0.8365, 0.5933], ["N", 0.4998, 0.3345, 0.5916], ["N", 0.6648, 0.6687, 0.593], ["N", 0.829, 0.0008, 0.5957], ["N", 0.6652, 0.1666, 0.5931], ["N", 0.8354, 0.505, 0.5953], ["N", 0.9966, 0.8348, 0.5931], ["N", 0.0006, 0.3323, 0.5967], ["Ga", 0.1659, 0.6672, 0.5517], ["Ga", 0.3328, 0.9987, 0.5519], ["Ga", 0.1659, 0.1677, 0.5518], ["Ga", 0.3312, 0.4994, 0.5527], ["Ga", 0.4998, 0.834, 0.5515], ["Ga", 0.5, 0.3333, 0.5503], ["Ga", 0.6672, 0.6675, 0.5511], ["Ga", 0.8327, 0.0005, 0.5525], ["Ga", 0.6667, 0.1658, 0.5513], ["Ga", 0.8349, 0.5018, 0.5521], ["Ga", 1.0, 0.8336, 0.5514], ["Ga", 0.0006, 0.333, 0.5532], ["N", 0.0, 0.5, 0.5378], ["N", 0.1667, 0.8333, 0.5378], ["N", 0.0, 0.0, 0.5378], ["N", 0.1667, 0.3333, 0.5378], ["N", 0.3333, 0.6667, 0.5378], ["N", 0.3333, 0.1667, 0.5378], ["N", 0.5, 0.5, 0.5378], ["N", 0.6667, 0.8333, 0.5378], ["N", 0.5, 0.0, 0.5378], ["N", 0.6667, 0.3333, 0.5378], ["N", 0.8333, 0.6667, 0.5378], ["N", 0.8333, 0.1667, 0.5378], ["Ga", 0.0, 0.5, 0.4954], ["Ga", 0.1667, 0.8333, 0.4954], ["Ga", 0.0, 0.0, 0.4954], ["Ga", 0.1667, 0.3333, 0.4954], ["Ga", 0.3333, 0.6667, 0.4954], ["Ga", 0.3333, 0.1667, 0.4954], ["Ga", 0.5, 0.5, 0.4954], ["Ga", 0.6667, 0.8333, 0.4954], ["Ga", 0.5, 0.0, 0.4954], ["Ga", 0.6667, 0.3333, 0.4954], ["Ga", 0.8333, 0.6667, 0.4954], ["Ga", 0.8333, 0.1667, 0.4954], ["N", 0.1667, 0.6667, 0.4815], ["N", 0.3333, 1.0, 0.4815], ["N", 0.1667, 0.1667, 0.4815], ["N", 0.3333, 0.5, 0.4815], ["N", 0.5, 0.8333, 0.4815], ["N", 0.5, 0.3333, 0.4815], ["N", 0.6667, 0.6667, 0.4815], ["N", 0.8333, 1.0, 0.4815], ["N", 0.6667, 0.1667, 0.4815], ["N", 0.8333, 0.5, 0.4815], ["N", 0.0, 0.8333, 0.4815], ["N", 1.0, 0.3333, 0.4815], ["Ga", 0.1667, 0.6667, 0.4391], ["Ga", 0.3333, 1.0, 0.4391], ["Ga", 0.1667, 0.1667, 0.4391], ["Ga", 0.3333, 0.5, 0.4391], ["Ga", 0.5, 0.8333, 0.4391], ["Ga", 0.5, 0.3333, 0.4391], ["Ga", 0.6667, 0.6667, 0.4391], ["Ga", 0.8333, 1.0, 0.4391], ["Ga", 0.6667, 0.1667, 0.4391], ["Ga", 0.8333, 0.5, 0.4391], ["Ga", 0.0, 0.8333, 0.4391], ["Ga", 1.0, 0.3333, 0.4391], ["N", 0.0, 0.5, 0.4252], ["N", 0.1667, 0.8333, 0.4252], ["N", 0.0, 0.0, 0.4252], ["N", 0.1667, 0.3333, 0.4252], ["N", 0.3333, 0.6667, 0.4252], ["N", 0.3333, 0.1667, 0.4252], ["N", 0.5, 0.5, 0.4252], ["N", 0.6667, 0.8333, 0.4252], ["N", 0.5, 0.0, 0.4252], ["N", 0.6667, 0.3333, 0.4252], ["N", 0.8333, 0.6667, 0.4252], ["N", 0.8333, 0.1667, 0.4252], ["Ga", 0.0, 0.5, 0.3828], ["Ga", 0.1667, 0.8333, 0.3828], ["Ga", 0.0, 0.0, 0.3828], ["Ga", 0.1667, 0.3333, 0.3828], ["Ga", 0.3333, 0.6667, 0.3828], ["Ga", 0.3333, 0.1667, 0.3828], ["Ga", 0.5, 0.5, 0.3828], ["Ga", 0.6667, 0.8333, 0.3828], ["Ga", 0.5, 0.0, 0.3828], ["Ga", 0.6667, 0.3333, 0.3828], ["Ga", 0.8333, 0.6667, 0.3828], ["Ga", 0.8333, 0.1667, 0.3828], ["N", 0.1667, 0.6667, 0.369], ["N", 0.3333, 1.0, 0.369], ["N", 0.1667, 0.1667, 0.369], ["N", 0.3333, 0.5, 0.369], ["N", 0.5, 0.8333, 0.369], ["N", 0.5, 0.3333, 0.369], ["N", 0.6667, 0.6667, 0.369], ["N", 0.8333, 1.0, 0.369], ["N", 0.6667, 0.1667, 0.369], ["N", 0.8333, 0.5, 0.369], ["N", 0.0, 0.8333, 0.369], ["N", 1.0, 0.3333, 0.369], ["H", 0.3333, 1.0, 0.3469], ["H", 0.1667, 0.1667, 0.3469], ["H", 0.3333, 0.5, 0.3469], ["H", 0.5, 0.8333, 0.3469], ["H", 0.6667, 0.6667, 0.3469], ["H", 0.6667, 0.1667, 0.3469], ["H", 0.8333, 0.5, 0.3469], ["H", 0.0, 0.8333, 0.3469], ["H", 1.0, 0.3333, 0.3469], ["Ga", 0.0088, 0.4999, 0.0011], ["Ga", 0.17, 0.8347, 0.0025], ["Ga", 0.0011, 0.9965, 0.9998], ["Ga", 0.1645, 0.3224, 1.0], ["Ga", 0.3359, 0.6693, 0.9981], ["Ga", 0.339, 0.1645, 0.9985], ["Ga", 0.4958, 0.4968, 0.9982], ["Ga", 0.6731, 0.8379, 0.0021], ["Ga", 0.5028, 0.9975, 0.0027], ["Ga", 0.6633, 0.3274, 0.0011], ["Ga", 0.8355, 0.667, 0.9972], ["Ga", 0.8368, 0.1718, 0.9975], ["N", 0.1717, 0.6678, 0.0146], ["N", 0.3382, 0.0007, 0.0149], ["N", 0.1723, 0.1604, 0.0136], ["N", 0.3298, 0.4976, 0.0122], ["N", 0.5019, 0.8314, 0.0151], ["N", 0.5004, 0.3342, 0.0137], ["N", 0.6667, 0.6636, 0.0122], ["N", 0.8404, 0.0074, 0.0139], ["N", 0.6701, 0.1646, 0.0145], ["N", 0.8358, 0.4987, 0.0114], ["N", 0.998, 0.8288, 0.0141], ["N", 0.0023, 0.331, 0.0148], ["Ga", 0.1681, 0.6667, 0.0564], ["Ga", 0.3341, 0.0009, 0.0567], ["Ga", 0.1677, 0.1657, 0.0558], ["Ga", 0.3325, 0.4999, 0.0552], ["Ga", 0.4996, 0.8326, 0.0567], ["Ga", 0.4993, 0.3333, 0.0559], ["Ga", 0.6665, 0.6655, 0.0553], ["Ga", 0.8351, 0.0026, 0.0559], ["Ga", 0.6682, 0.1663, 0.0564], ["Ga", 0.8341, 0.5006, 0.0553], ["Ga", 0.9989, 0.8326, 0.0561], ["Ga", 0.9999, 0.3322, 0.0562], ["N", 0.0, 0.5, 0.0701], ["N", 0.1667, 0.8333, 0.0701], ["N", 0.0, 0.0, 0.0701], ["N", 0.1667, 0.3333, 0.0701], ["N", 0.3333, 0.6667, 0.0701], ["N", 0.3333, 0.1667, 0.0701], ["N", 0.5, 0.5, 0.0701], ["N", 0.6667, 0.8333, 0.0701], ["N", 0.5, 0.0, 0.0701], ["N", 0.6667, 0.3333, 0.0701], ["N", 0.8333, 0.6667, 0.0701], ["N", 0.8333, 0.1667, 0.0701], ["Ga", 0.0, 0.5, 0.1125], ["Ga", 0.1667, 0.8333, 0.1125], ["Ga", 0.0, 0.0, 0.1125], ["Ga", 0.1667, 0.3333, 0.1125], ["Ga", 0.3333, 0.6667, 0.1125], ["Ga", 0.3333, 0.1667, 0.1125], ["Ga", 0.5, 0.5, 0.1125], ["Ga", 0.6667, 0.8333, 0.1125], ["Ga", 0.5, 0.0, 0.1125], ["Ga", 0.6667, 0.3333, 0.1125], ["Ga", 0.8333, 0.6667, 0.1125], ["Ga", 0.8333, 0.1667, 0.1125], ["N", 0.1667, 0.6667, 0.1264], ["N", 0.3333, 1.0, 0.1264], ["N", 0.1667, 0.1667, 0.1264], ["N", 0.3333, 0.5, 0.1264], ["N", 0.5, 0.8333, 0.1264], ["N", 0.5, 0.3333, 0.1264], ["N", 0.6667, 0.6667, 0.1264], ["N", 0.8333, 1.0, 0.1264], ["N", 0.6667, 0.1667, 0.1264], ["N", 0.8333, 0.5, 0.1264], ["N", 0.0, 0.8333, 0.1264], ["N", 1.0, 0.3333, 0.1264], ["Ga", 0.1667, 0.6667, 0.1688], ["Ga", 0.3333, 1.0, 0.1688], ["Ga", 0.1667, 0.1667, 0.1688], ["Ga", 0.3333, 0.5, 0.1688], ["Ga", 0.5, 0.8333, 0.1688], ["Ga", 0.5, 0.3333, 0.1688], ["Ga", 0.6667, 0.6667, 0.1688], ["Ga", 0.8333, 1.0, 0.1688], ["Ga", 0.6667, 0.1667, 0.1688], ["Ga", 0.8333, 0.5, 0.1688], ["Ga", 0.0, 0.8333, 0.1688], ["Ga", 1.0, 0.3333, 0.1688], ["N", 0.0, 0.5, 0.1827], ["N", 0.1667, 0.8333, 0.1827], ["N", 0.0, 0.0, 0.1827], ["N", 0.1667, 0.3333, 0.1827], ["N", 0.3333, 0.6667, 0.1827], ["N", 0.3333, 0.1667, 0.1827], ["N", 0.5, 0.5, 0.1827], ["N", 0.6667, 0.8333, 0.1827], ["N", 0.5, 0.0, 0.1827], ["N", 0.6667, 0.3333, 0.1827], ["N", 0.8333, 0.6667, 0.1827], ["N", 0.8333, 0.1667, 0.1827], ["Ga", 0.0, 0.5, 0.2251], ["Ga", 0.1667, 0.8333, 0.2251], ["Ga", 0.0, 0.0, 0.2251], ["Ga", 0.1667, 0.3333, 0.2251], ["Ga", 0.3333, 0.6667, 0.2251], ["Ga", 0.3333, 0.1667, 0.2251], ["Ga", 0.5, 0.5, 0.2251], ["Ga", 0.6667, 0.8333, 0.2251], ["Ga", 0.5, 0.0, 0.2251], ["Ga", 0.6667, 0.3333, 0.2251], ["Ga", 0.8333, 0.6667, 0.2251], ["Ga", 0.8333, 0.1667, 0.2251], ["N", 0.1667, 0.6667, 0.239], ["N", 0.3333, 1.0, 0.239], ["N", 0.1667, 0.1667, 0.239], ["N", 0.3333, 0.5, 0.239], ["N", 0.5, 0.8333, 0.239], ["N", 0.5, 0.3333, 0.239], ["N", 0.6667, 0.6667, 0.239], ["N", 0.8333, 1.0, 0.239], ["N", 0.6667, 0.1667, 0.239], ["N", 0.8333, 0.5, 0.239], ["N", 0.0, 0.8333, 0.239], ["N", 1.0, 0.3333, 0.239], ["H", 0.3333, 1.0, 0.2611], ["H", 0.1667, 0.1667, 0.2611], ["H", 0.3333, 0.5, 0.2611], ["H", 0.5, 0.8333, 0.2611], ["H", 0.6667, 0.6667, 0.2611], ["H", 0.6667, 0.1667, 0.2611], ["H", 0.8333, 0.5, 0.2611], ["H", 0.0, 0.8333, 0.2611], ["H", 1.0, 0.3333, 0.2611], ["O", 0.1771, 0.7006, 0.9164], ["O", 0.8564, 0.2373, 0.9582], ["Be", 0.6073, 0.3177, 0.8953], ["O", 0.5234, 0.0043, 0.6488], ["O", 0.8508, 0.5839, 0.8328], ["O", 0.3533, 0.8877, 0.7733], ["Be", 0.4874, 0.2946, 0.7163], ["O", 0.1911, 0.0232, 0.8736], ["O", 0.4334, 0.3893, 0.7815], ["Be", 0.7628, 0.2945, 0.9439], ["O", 0.5992, 0.0527, 0.8092], ["O", 0.198, 0.6537, 0.814], ["Ge", 0.6525, 0.6688, 0.6623], ["O", 0.9717, 0.8497, 0.8552], ["O", 0.3507, 0.1384, 0.9591], ["O", 0.5306, 0.2221, 0.6887], ["O", 0.3469, 0.1865, 0.6437], ["Ge", 0.5609, 0.7666, 0.8355], ["O", 0.17, 0.8201, 0.964], ["O", 0.546, 0.4945, 0.6447], ["O", 0.4344, 0.1433, 0.7946], ["Ge", 0.903, 0.9355, 0.8316], ["O", 0.4502, 0.2503, 0.8877], ["O", 0.0078, 0.0979, 0.8134], ["Ge", 0.7315, 0.4157, 0.7521], ["Be", 0.0511, 0.1149, 0.9443], ["O", 0.872, 0.8192, 0.801], ["Be", 0.5106, 0.0012, 0.8451], ["O", 0.1703, 0.5196, 0.7401], ["Ge", 0.1586, 0.6872, 0.6626], ["O", 0.1038, 0.2867, 0.8661], ["O", 0.9942, 0.5268, 0.888], ["O", 0.4342, 0.7015, 0.7404], ["Ge", 0.8772, 0.3696, 0.8705], ["O", 0.0716, 0.49, 0.9639], ["Be", 0.4754, 0.8442, 0.6615], ["Ge", 0.2026, 0.867, 0.9288], ["O", 0.1088, 0.806, 0.648], ["Be", 0.0028, 0.1646, 0.7241], ["Ge", 0.4881, 0.1298, 0.9418], ["O", 0.9036, 0.0207, 0.8672], ["O", 0.7391, 0.5109, 0.7822], ["Ge", 0.3514, 0.2122, 0.7705], ["O", 0.0121, 0.9973, 0.6467], ["O", 0.4421, 0.8256, 0.8415], ["O", 0.9578, 0.8613, 0.6963], ["O", 0.1833, 0.1088, 0.7783], ["O", 0.7221, 0.9138, 0.8234], ["Be", 0.1472, 0.657, 0.8821], ["Ge", 0.8685, 0.8734, 0.7258], ["Ge", 0.2932, 0.6403, 0.7151], ["Ge", 0.8755, 0.6619, 0.7992], ["O", 0.9618, 0.0283, 0.7469], ["O", 0.3615, 0.9999, 0.9138], ["O", 0.6154, 0.6327, 0.6971], ["O", 0.6187, 0.9337, 0.9109], ["O", 0.0421, 0.5231, 0.6484], ["Be", 0.8377, 0.1446, 0.681], ["Be", 0.354, 0.089, 0.8799], ["O", 0.6328, 0.1984, 0.9143], ["O", 0.9675, 0.4265, 0.7824], ["O", 0.6448, 0.3115, 0.6444], ["Ge", 0.2126, 0.4338, 0.8871], ["O", 0.7207, 0.1501, 0.6989], ["O", 0.8807, 0.4663, 0.7306], ["Ge", 0.1993, 0.801, 0.794], ["Be", 0.9164, 0.8322, 0.9409], ["O", 0.2013, 0.9242, 0.8185], ["O", 0.3272, 0.7407, 0.6451], ["O", 0.8323, 0.6767, 0.9562], ["O", 0.9547, 0.1244, 0.6898], ["Ge", 0.6773, 0.8143, 0.8996], ["O", 0.4453, 0.4537, 0.9597], ["O", 0.1601, 0.2843, 0.6545], ["O", 0.0484, 0.8599, 0.9173], ["O", 0.6075, 0.0043, 0.7478], ["O", 0.8589, 0.2248, 0.8913], ["O", 0.18, 0.388, 0.8116], ["Ge", 0.2494, 0.3599, 0.6902], ["Ge", 0.0165, 0.9637, 0.8889], ["Ge", 0.6361, 0.1678, 0.6679], ["Ge", 0.488, 0.3149, 0.6619], ["O", 0.4161, 0.0612, 0.8509], ["O", 0.4609, 0.8319, 0.6945], ["Be", 0.1472, 0.2619, 0.8325], ["O", 0.0328, 0.7124, 0.779], ["Ge", 0.0785, 0.4641, 0.8117], ["O", 0.8562, 0.4617, 0.9349], ["Ge", 0.5664, 0.8573, 0.7251], ["O", 0.1014, 0.2514, 0.9628], ["O", 0.3719, 0.4341, 0.8951], ["O", 0.1812, 0.6981, 0.6996], ["O", 0.5997, 0.7833, 0.6465], ["O", 0.9091, 0.2332, 0.7378], ["Be", 0.1403, 0.8825, 0.8523], ["O", 0.6396, 0.4758, 0.9162], ["O", 0.9886, 0.9729, 0.9602], ["O", 0.6688, 0.2329, 0.7573], ["O", 0.0407, 0.1158, 0.9109], ["O", 0.3779, 0.712, 0.9589], ["Be", 0.9719, 0.8547, 0.664], ["O", 0.8376, 0.8431, 0.9107], ["Be", 0.0343, 0.0667, 0.7794], ["O", 0.7993, 0.1763, 0.6496], ["O", 0.5509, 0.6835, 0.9226], ["O", 0.1881, 0.7754, 0.8614], ["Be", 0.3467, 0.0597, 0.8227], ["O", 0.6861, 0.881, 0.9638], ["Ge", 0.9941, 0.414, 0.7456], ["O", 0.3117, 0.3001, 0.839], ["Be", 0.6723, 0.5973, 0.724], ["O", 0.1095, 0.4137, 0.9187], ["Be", 0.6894, 0.1045, 0.8926], ["O", 0.165, 0.2729, 0.7206], ["O", 0.5118, 0.9965, 0.9606], ["Be", 0.7353, 0.1608, 0.7352], ["O", 0.4066, 0.3506, 0.6918], ["O", 0.2454, 0.5891, 0.8702], ["Be", 0.7048, 0.0461, 0.8297], ["Be", 0.0443, 0.1258, 0.6649], ["O", 0.657, 0.0619, 0.8602], ["O", 0.627, 0.7295, 0.8665], ["Be", 0.4246, 0.3392, 0.8656], ["O", 0.4038, 0.1834, 0.738], ["Be", 0.7138, 0.478, 0.8463], ["O", 0.731, 0.9039, 0.7128], ["Ge", 0.0401, 0.5314, 0.9279], ["O", 0.721, 0.3748, 0.8696], ["O", 0.5594, 0.4477, 0.8441], ["Ge", 0.5351, 0.8502, 0.9466], ["Ge", 0.5216, 0.0568, 0.7767], ["Be", 0.7749, 0.5447, 0.9361], ["O", 0.7821, 0.7124, 0.7428], ["Ge", 0.4385, 0.4425, 0.8171], ["Be", 0.025, 0.3269, 0.9521], ["O", 0.9395, 0.3718, 0.8363], ["O", 0.6341, 0.2825, 0.962], ["O", 0.3023, 0.5362, 0.6864], ["O", 0.4802, 0.6183, 0.814], ["Ge", 0.4981, 0.5031, 0.9247], ["Be", 0.2785, 0.7193, 0.8459], ["O", 0.6206, 0.4375, 0.7279], ["O", 0.821, 0.7185, 0.6473], ["Be", 0.9722, 0.1685, 0.8846]]}, "definitions": "The barrier for holes is the channel's valence edge less the insulator's, and that for electrons is the insulator's conduction edge less the channel's. By our own rule, the glass's valence edge passes over one filled level for every 20 anions, which in oxides usually puts it 0.2 to 0.7 eV under the highest, and with nitrogen can put it further. Its conduction edge passes over up to as many empty levels that are spread over fewer than ten atoms.", "run_times": ["r²SCAN and HSE06 on the channel's crystal (4 atoms): 11 s on 16 vCPUs (Intel Xeon).", "melt, quench and vibrations of the glass with PET-MAD, 6 runs (125 atoms): 2,132 to 2,856 s each on 4 vCPUs (AMD EPYC).", "r²SCAN relaxation of the glass in the DFT code, 6 runs (125 atoms): 240 to 621 s each on 16 vCPUs (Intel Xeon).", "levels of the glass in the DFT code, once with HSE06 and twice with dielectric-dependent PBE0, 6 runs (125 atoms): 459 to 2,367 s each on 16 vCPUs (Intel Xeon).", "melt and quench of the insulator on the channel with PET-MAD, 10 runs (312 atoms): 1,367 to 1,935 s each on 16 vCPUs (AMD EPYC).", "r²SCAN relaxation of the stack in the DFT code, 10 runs (402 atoms): 409 to 1,261 s each on 16 vCPUs (Intel Xeon)."]}